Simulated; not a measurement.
{"material": "amorphous Sb₃₈Se₆₂", "family": "infrared chalcogenide glasses", "design": {"base": "Se", "second": "Sb", "second_percent": 38, "third": null, "third_percent": 0, "fourth": null, "fourth_percent": 0}, "nominal_atomic_percent": {"Sb": 38.0, "Se": 62.0}, "method": "One cell of this glass. A learned potential (a NEP) made a melt of about 100 atoms at 1400 K. The DFT code then cooled it on r²SCAN+rVV10's own forces, from 1200 to 300 K at 14 K/ps under 0.3 GPa, at Γ, with large-core PAW datasets, a cutoff of 300 eV, a smearing of 0.15 eV, steps of 10 fs and a loose convergence of the electrons. It then relaxed the atoms and the volume at 0 K, with its usual datasets. One cell's values scatter about the glass's. The load was chosen to bring six trial glasses near their measured densities when a learned potential cooled them. So fast a quench leaves more disorder than a real glass has, and the composition may really crystallise or unmix. The DFT code calculated the cells in r²SCAN+rVV10 at Γ, without spin. A cell counts as relaxed if no force is over 0.15 eV/Å. A learned potential proposes how the ions follow a strain or a field, and directions in which it slides are pinned. That can leave one cell's modulus a fifth too high. The moduli are Voigt's averages, an upper bound. Neighbours are counted within 0.4 Å of the sum of their covalent radii but not across four-membered rings, and their means are over the atoms. The mean bond length averages each kind of bond's median. The formation energy is from the elements' crystals, in the same build and at the same cutoff but on their own k-meshes, with no correction. The electrons' responses are plain r²SCAN's. ε∞ and the Born charges are by perturbation theory, on a shifted 2×2×2 mesh. The spectrum is the DFT code's, of independent electrons on a 2×2×2 mesh, with the empty bands raised by HSE06's shift. Tauc's line is fitted where α is 100,000 to 400,000 per cm. The index is at 1550 nm, from that spectrum alone. The index leaves out the defects' absorption, below the Tauc gap or under 0.25 eV in r²SCAN. From that cut up to the foot of the range of Tauc's fit, or to 0.2 eV above the cut if that is higher, ε₂ is capped by a curve of Tauc's form, (1 − cut/E)², which is scaled to meet the spectrum there, so that ε₂ falls to zero with no step. That shape is a choice. The cut, and the share of ε₂ that the cap keeps, are the whole glass's. A nearly gapless cell's index can be a fifth from the others'. In plain r²SCAN this cell's gap is 1.32 eV at Γ, but 1.15 eV on the spectrum's mesh, so a gap at Γ overstates its band gap.", "check_against_measurements": "None of these values has been checked against measurements.", "atoms_in_the_cell": {"Sb": 38, "Se": 62}, "density_g_per_cm3": 5.007, "youngs_modulus_gpa": null, "mean_coordination": 2.44, "mean_bond_length_angstrom": 2.604, "formation_energy_ev_per_atom": -0.168, "static_dielectric_constant": 19.244, "refractive_index": 3.045, "tauc_gap_ev": 1.554, "bulk_modulus_gpa": null, "shear_modulus_gpa": null, "electronic_dielectric_constant": 9.327, "hse06_gap_between_levels_at_gamma_ev": 1.72, "failures": [], "structure_relaxed_by_dft": {"cubic_cell_side_angstrom": 14.671, "positions_angstrom": {"Sb": [[8.015, 9.696, 2.79], [3.963, 7.358, 2.083], [0.343, 6.22, 0.995], [2.908, 14.446, 4.039], [2.402, 1.031, 11.073], [13.536, 2.402, 8.157], [2.938, 12.317, 7.227], [5.321, 9.029, 12.526], [1.581, 5.241, 12.033], [1.042, 6.686, 7.987], [4.779, 5.277, 5.906], [14.601, 0.36, 14.2], [12.54, 9.414, 11.507], [6.644, 11.345, 6.632], [8.076, 3.836, 10.954], [10.564, 7.167, 6.67], [11.589, 13.34, 12.419], [7.84, 1.608, 13.781], [1.999, 3.058, 6.054], [11.812, 11.11, 8.481], [10.304, 1.775, 8.77], [5.336, 12.645, 1.156], [2.202, 9.411, 4.735], [13.551, 5.571, 4.716], [12.446, 9.537, 4.504], [3.522, 2.41, 14.566], [0.017, 13.665, 8.832], [1.38, 9.176, 12.231], [11.799, 1.555, 2.435], [7.908, 5.832, 4.203], [11.796, 5.617, 12.248], [8.635, 1.84, 4.479], [10.46, 11.825, 1.089], [6.69, 12.983, 11.73], [6.743, 0.143, 8.552], [14.658, 11.762, 2.068], [12.53, 13.917, 5.672], [5.142, 7.705, 8.855]], "Se": [[7.928, 2.456, 7.957], [2.569, 5.191, 1.955], [12.206, 13.628, 9.773], [10.988, 7.929, 9.933], [5.365, 14.112, 3.309], [12.582, 10.189, 1.612], [0.823, 3.732, 8.995], [12.496, 13.74, 3.063], [3.46, 0.138, 6.561], [3.481, 0.126, 13.25], [3.876, 11.44, 4.993], [2.514, 7.212, 13.515], [13.595, 4.487, 2.4], [3.272, 5.838, 9.006], [14.394, 7.9, 3.842], [9.602, 6.775, 11.464], [14.385, 11.18, 8.222], [10.857, 7.304, 4.064], [2.886, 12.09, 0.259], [0.164, 11.302, 4.691], [5.08, 11.856, 8.624], [8.517, 13.532, 9.958], [1.911, 10.147, 1.252], [7.24, 10.445, 11.481], [6.435, 1.864, 11.616], [1.855, 13.145, 10.545], [6.651, 5.917, 7.587], [11.527, 4.039, 8.198], [11.037, 1.379, 5.616], [5.012, 7.522, 4.53], [14.66, 1.595, 11.899], [13.886, 12.634, 13.401], [12.723, 8.586, 7.121], [8.952, 9.103, 6.18], [8.158, 9.915, 8.294], [10.222, 2.469, 11.318], [5.908, 2.084, 0.806], [7.829, 6.634, 1.654], [3.775, 3.824, 12.408], [5.533, 10.223, 2.072], [10.877, 12.036, 6.226], [3.493, 9.873, 10.882], [14.634, 4.34, 13.917], [9.167, 9.674, 0.477], [6.106, 6.969, 11.149], [2.735, 2.338, 3.609], [7.606, 13.751, 6.368], [6.118, 3.938, 4.124], [1.52, 5.559, 5.317], [8.277, 4.805, 13.477], [12.46, 7.846, 13.534], [14.2, 2.39, 5.6], [2.281, 8.987, 7.262], [5.748, 5.891, 0.916], [10.537, 11.031, 12.358], [8.107, 13.589, 13.809], [9.879, 4.103, 4.24], [12.184, 1.266, 14.514], [8.989, 12.093, 3.218], [10.489, 4.525, 14.259], [9.309, 0.939, 2.096], [0.165, 7.74, 10.472]]}}, "notes_on_the_results": {"why_null": "Values of youngs_modulus_gpa, bulk_modulus_gpa and shear_modulus_gpa that aren't known to be sound are left out."}, "run_times": ["melt and quench on a learned NEP in LAMMPS, and an anneal on PET-MAD-S 1.6, of which only 4 hot melts are used here, 6 runs (100 atoms): 901 to 1,328 s each on 4 vCPUs (AMD EPYC).", "r²SCAN+rVV10 dynamics in the DFT code, for one of a quench's four stages, 16 runs (100 atoms): 171 to 293 s each on one H100.", "r²SCAN+rVV10 relaxation, 4 runs (100 atoms): 177 to 390 s each on 8 vCPUs (Intel Xeon).", "r²SCAN optical spectrum and HSE06 levels in the DFT code, 4 runs (100 atoms): 131 to 472 s each on 16 vCPUs (AMD EPYC, Intel Xeon).", "r²SCAN+rVV10 elastic constants in the DFT code, with the ions' moves proposed by the learned potential PET-MAD-S 1.6, 4 runs (100 atoms): 304 to 422 s each on 16 vCPUs (Intel Xeon).", "r²SCAN response to a field in the DFT code, 4 runs (100 atoms): 21 to 23 s each on one H100.", "r²SCAN+rVV10 force constants in the DFT code, along moves proposed by the learned potential PET-MAD-S 1.6, 4 runs (100 atoms): 182 to 361 s each on 16 vCPUs (AMD EPYC, Intel Xeon)."]}